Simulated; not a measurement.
{"formula": "MgSe", "space_group": "Fm-3m", "property": "point defect", "of": {"defect": "As on Se's site"}, "method": {"name": "HSE06 supercell at one k-point, with the atoms held where r²SCAN left them after a search in PBEsol, and corrected for its size", "program": "VASP 6.6.1, with our DFT code for the band gap and the permittivities, and pydefect 0.10.1 for the correction", "known_error": "Only two deep acceptors' levels were checked, which were 0.06 and 0.13 eV deeper than measured."}, "notes": ["Only the nearest neighbours are listed, so longer bonds may be left out.", "The remaining notes are on the crystal's structure and ground state.", "A real form can lie above another if it is made at high pressure or temperature. DFT can also misrank two forms, as r²SCAN puts rutile above anatase, and hcp Co above bcc.", "The gap in r²SCAN is typically 20 to 30% too narrow, by our tests."], "caution": "Some of these results are doubtful; see the notes after them.", "structure": {"cell": {"a": 5.473}, "sites": [["Mg", "4a", 0, 0, 0], ["Se", "4b", 0.5, 0.5, 0.5]], "relaxed_in": "r²SCAN", "starting_structure": "a measured one from the Crystallography Open Database"}, "values": {"host_band_gap_eV": 2.66, "stable_charges": [3, 1, 0, -1], "transition_levels": [{"charges": "+3/+1", "above_valence_band_eV": 0.37, "below_conduction_band_eV": 2.29}, {"charges": "+1/0", "above_valence_band_eV": 0.6, "below_conduction_band_eV": 2.06}, {"charges": "0/-1", "above_valence_band_eV": 0.89, "below_conduction_band_eV": 1.77}]}, "ground_state": {"method": "r²SCAN", "program": "our DFT code", "energy_above_hull_meV_per_atom": 11, "magnetic_order": "none"}, "notes_on_the_results": {"notes": ["Charges from +3 to −1 were calculated, in a supercell of 54 atoms whose images lie 11.6 Å apart. There, at one mean-value k-point, away from Γ, VASP relaxed 16 defect structures with PBEsol, and then, with r²SCAN, the best at each charge that the defect held. A relaxation stops, often at its first step in the second functional, once it is predicted to gain under 4 meV more in the first or 8 meV in the second, and that gain is counted. One that runs out of steps may have up to 50 meV left. The size correction (after Kumagai and Oba) uses a static permittivity of 17.2.", "VASP then ran HSE06 on five of the defect's structures and on the perfect cell, with the atoms held. Those are the states that were stable in r²SCAN or might become so, and the hybrid hasn't tested any other charge. The valence-band top is the perfect cell's highest level, moved by r²SCAN's step from its k-point to the true top, and the gap of 2.7 eV is HSE06's by our DFT code.", "As the Fermi level rises through the gap, the defect's charge goes from +3 to +1, then 0, then −1. (+3/+1) lies 0.37 eV above the valence-band top and 2.29 eV below the conduction-band bottom. It takes more than one electron at once (negative U), and there the charge +2 lies 0.11 eV higher. (+1/0) lies 0.60 eV above the valence-band top and 2.06 eV below the conduction-band bottom. (0/−1) lies 0.89 eV above the valence-band top and 1.77 eV below the conduction-band bottom.", "Counting from the valence-band top, the study from r²SCAN's energies, in the same gap, has (+3/+1) at 0.33 eV; (+1/0) at 0.47 eV; (0/−1) at 0.95 eV.", "At a charge of −1, it has 6 Mg at 2.64 Å, where Se had 6 Mg at 2.74 Å. At a charge of 0, with one unpaired electron and 50% of the atoms' spin on one As, it has 6 Mg at 2.68 to 2.76 Å, where Se had 6 Mg at 2.74 Å. At a charge of +1, it has 6 Mg at 2.65 to 3.21 Å and 1 Se at 2.67 Å, where Se had 6 Mg at 2.74 Å, and lies 0.5 Å off the site. At a charge of +3, it has 2 Se at 2.46 Å and 2 Mg at 2.46 to 2.78 Å, where Se had 6 Mg at 2.74 Å (of which 4 Mg are now 3.00 to 4.47 Å away), and lies 1.6 Å off the site, and one Mg atom has moved 1.0 Å away from the defect's site.", "HSE06 often makes so wide a gap too narrow, by a few tenths of an eV or, in the widest, by over 2 eV, so levels may lie further from one edge or both than is given, and one just inside the true gap may be missed.", "The remaining notes are on the crystal's structure and ground state.", "The crystal lies 11 meV per atom above another structure of this formula, one from the Materials Project in space group P6_3mc."]}, "run_times": {"this_property": ["Our DFT code, r²SCAN single point (2 atoms, 6×6×6 k-mesh): 4 s on 4 vCPUs (AMD EPYC).", "Our DFT code, HSE06 single point with band energies (2 atoms, 6×6×6 k-mesh, bands at 1 k-point): 6 s on 16 vCPUs (AMD EPYC).", "Our DFT code, r²SCAN single point with band energies (2 atoms, 432 k-points, bands at 4 k-points): 6 s on 4 vCPUs (AMD EPYC).", "Our DFT code, r²SCAN DFPT Γ-point phonons, permittivity and Born charges with their ground state (2 atoms, 6×6×6 k-mesh, further k-points of its own for the field's response): 9 s on 4 vCPUs (Intel Xeon).", "pydefect, finite-size charge corrections, 21 runs: 2 to 4 s each on 4 vCPUs, summing to 56 s.", "Its runs, timed or not, include those on the perfect crystal, and the semilocal search for the defect's structures."]}}